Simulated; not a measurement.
{"formula": "Mg2Sn", "space_group": "Fm-3m", "property": "point defect", "of": {"defect": "N on Sn's site"}, "method": {"name": "HSE06 supercell at one k-point, with the atoms held where r²SCAN left them after a search in PBEsol, and corrected for its size", "program": "VASP 6.6.1, with our DFT code for the band gap and the permittivities, our DFT code for the step to the valence-band top, and pydefect 0.10.1 for the correction", "known_error": "Twenty donors' levels were 0.13 eV from measured ones on average, but the eight deeper than 0.1 eV were 0.3 off and the worst 1.2. Any check of this hybrid's levels against measurement, here or in the notes, used r²SCAN's step from the supercell's highest filled level to the valence-band top. None was repeated with the hybrid's own step, which is used here. That step is calculated in our DFT code, and is taken to be the same in VASP."}, "notes": ["Charges from +1 to −1 were calculated, in a supercell of 48 atoms whose images lie 11.7 Å apart. There, at one mean-value k-point, away from Γ, VASP relaxed eleven defect structures with PBEsol, and then, with r²SCAN, the best at each charge that the defect held. A relaxation stops, often at its first step in the second functional, once it is predicted to gain under 4 meV more in the first or 8 meV in the second, and that gain is counted. One that runs out of steps may have up to 50 meV left. The size correction (after Kumagai and Oba) uses a static permittivity of 22.", "Only the nearest neighbours are listed, so longer bonds may be left out.", "The values leave out spin–orbit coupling.", "The remaining notes are on the crystal's structure and ground state.", "With spin–orbit coupling a gap in r²SCAN is usually too narrow, so it needn't be nearer the real one than the gap without."], "caution": "Some of these results are doubtful; see the notes after them.", "values": {"host_band_gap_eV": 0.2, "stable_charges": [1, 0], "transition_levels": [{"charges": "+1/0", "above_valence_band_eV": 0.05, "below_conduction_band_eV": 0.14}]}, "structure": {"cell": {"a": 6.76}, "sites": [["Mg", "8c", 0.25, 0.25, 0.25], ["Sn", "4a", 0, 0, 0]], "relaxed_in": "r²SCAN", "starting_structure": "a measured one from the Crystallography Open Database"}, "ground_state": {"method": "r²SCAN", "program": "our DFT code", "energy_above_hull_meV_per_atom": 0, "magnetic_order": "none"}, "notes_on_the_results": {"notes": ["VASP then ran HSE06 on three of the defect's structures and on the perfect cell, with the atoms held. Those are the states that were stable in r²SCAN or might become so, and the hybrid hasn't tested any other charge. The valence-band top is the perfect cell's highest level, moved by HSE06's own step from its k-point to the true top, and the gap of 0.2 eV is HSE06's by our DFT code. The step from the perfect cell's highest filled level to the valence-band top is 0.58 eV, by two HSE06 runs in our DFT code on r²SCAN's structures: the perfect supercell at its one k-point, and the crystal's own cell on a k-mesh. Having only one k-point shifts that level, usually downwards through the exact exchange, and counting the step from it cancels that error.", "As the Fermi level rises through the gap, the defect's charge goes from +1 to 0. (+1/0) lies 0.05 eV above the valence-band top and 0.14 eV below the conduction-band bottom. No negative state was found to be stable in the gap (though the crossing (0/−1) lies only 0.03 eV inside the conduction band).", "Counting from the valence-band top, the study from r²SCAN's energies, in the same gap, has (+1/0) at 0.06 eV.", "At a charge of +1, it has 4 Mg at 2.10 Å, where Sn had 8 Mg at 2.93 Å (of which 4 Mg are now 3.86 to 3.89 Å away), and lies 1.1 Å off the site. At a charge of 0, with one unpaired electron and 47% of the atoms' spin on one N, it has 4 Mg at 2.07 Å, where Sn had 8 Mg at 2.93 Å (of which 4 Mg are now 3.89 Å away), and lies 1.3 Å off the site.", "The level (+1/0) lies so near the valence-band top that the charge +1 may not be stable.", "The remaining notes are on the crystal's structure and ground state.", "In r²SCAN, a gap as narrow as this crystal's is often half the real one, or less."]}, "run_times": {"this_property": ["Our DFT code, r²SCAN single point (3 atoms, 5×5×5 k-mesh): 3 s on 4 vCPUs (Intel Xeon 6975P-C).", "Our DFT code, HSE06 single point with band energies (3 atoms, 6×6×6 k-mesh, bands at 2 k-points): 15 s on 16 vCPUs (Intel Xeon).", "Our DFT code, r²SCAN single point with band energies (3 atoms, 6×6×6 k-mesh, bands at 4 k-points): 3 s on 4 vCPUs (AMD EPYC).", "Our DFT code, r²SCAN DFPT Γ-point phonons, permittivity and Born charges with their ground state (3 atoms, 6×6×6 k-mesh, 9×9×9 k-mesh for the density and further k-points of its own for the field's response): 38 s on 4 vCPUs (AMD EPYC).", "pydefect, finite-size charge corrections, 11 runs: 1 to 3 s each on 4 vCPUs (AMD EPYC), summing to 22 s.", "Our DFT code, HSE06 single point of the perfect supercell for the step to the valence-band top (48 atoms, 1 k-point): 18 s on 16 vCPUs (Intel Xeon).", "Our DFT code, HSE06 single point with band edges for the step to the valence-band top (3 atoms, 392 k-points): 9 s on 16 vCPUs (Intel Xeon).", "Its runs, timed or not, include those on the perfect crystal, and the semilocal search for the defect's structures."]}}